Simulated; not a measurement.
{"formula": "Ta6Cr5Al", "space_group": "Immm", "property": "electric field gradients and quadrupole couplings", "method": {"name": "r²SCAN", "program": "dft", "known_error": "In our tests on 74 crystals, none a known magnet or with a U, 83 quadrupole couplings lay typically 10% from the measured ones, but small ones can be far off, and in four salts with nearly degenerate d orbitals Fe's Mössbauer splittings were mostly 1.6 to 3 times too large."}, "notes": ["The gradients are for atoms at rest. Vzz is the tensor's principal value of largest size. A coupling is the size of eQVzz/h, for the isotope's tabulated quadrupole moment Q (Stone, IAEA, INDC(NDS)-0833, 2021). A site's number counts its element's sites in the structure's order.", "Spin–orbit coupling is left out, which can move the gradients at and beside Ta. In our tests it moved some heavy elements' by next to nothing, and Bi's in Bi₂Se₃ by over half.", "The gradients are those of the magnetic state, whose order, uneven filling of the orbitals or slight distortion can give a site a gradient or an asymmetry that the structure's symmetry forbids. Where it makes a site's atoms differ, the largest is given. An NQR line leaves out the hyperfine field of that order, which would split it.", "The remaining notes are on the crystal's structure and ground state.", "r²SCAN puts the magnetic metals Cr, Fe and Co too low in energy beside many of their compounds, so one that has been made can seem unstable, most of all where that element is among its competing phases."], "caution": "Some of these results are doubtful; see the notes after them.", "values": {"sites": {"Ta1": {"Vzz_1e21_V_per_m2": 9.56, "asymmetry": 0.46, "isotope": "181Ta", "quadrupole_coupling_size_MHz": 733, "highest_NQR_line_MHz": 154}, "Ta2": {"Vzz_1e21_V_per_m2": 6.56, "asymmetry": 0.66, "isotope": "181Ta", "quadrupole_coupling_size_MHz": 502, "highest_NQR_line_MHz": 103}, "Cr1": {"Vzz_1e21_V_per_m2": 2.73, "asymmetry": 0.6, "isotope": "53Cr", "quadrupole_coupling_size_MHz": 9.91, "highest_NQR_line_MHz": 5.24}, "Cr2": {"Vzz_1e21_V_per_m2": 0.42, "asymmetry": 0.23, "isotope": "53Cr", "quadrupole_coupling_size_MHz": 1.53, "highest_NQR_line_MHz": 0.772}, "Cr3": {"Vzz_1e21_V_per_m2": 0.74, "asymmetry": 0.88, "isotope": "53Cr", "quadrupole_coupling_size_MHz": 2.68, "highest_NQR_line_MHz": 1.5}, "Al": {"Vzz_1e21_V_per_m2": 0.23, "asymmetry": 0.56, "Vzz_axis": "along b", "isotope": "27Al", "quadrupole_coupling_size_MHz": 0.824, "highest_NQR_line_MHz": 0.235}}}, "structure": {"cell": {"a": 4.367, "b": 6.231, "c": 13.2}, "sites": [["Ta", "4g", 0, 0.2384, 0], ["Ta", "8l", 0, 0.2546, 0.3301], ["Cr", "2b", 0, 0.5, 0.5], ["Cr", "4i", 0, 0, 0.168], ["Cr", "4j", 0.5, 0, 0.3399], ["Al", "2c", 0.5, 0.5, 0]], "relaxed_in": "r²SCAN", "starting_structure": "a guess, made by putting other elements into a known structure and scaling its cell"}, "ground_state": {"method": "r²SCAN", "program": "dft", "energy_above_hull_meV_per_atom": 119, "magnetic_order": "antiferromagnetic", "kind_of_order_is_decided_in_this_method": false}, "notes_on_the_results": {"notes": ["By Löwdin's projections, Al's p orbital along the axis of Vzz holds 0.87 electrons, and the two across it 0.88 each on average. These counts move charge from anions to cations, so they compare only between sites with like neighbours, and to about 0.03 electron. In our tests an imbalance of under 0.2 electron followed the gradient poorly.", "At Ta1, Ta2, Cr1, Cr2 and Cr3, a coarser mesh of k-points may change the gradient by up to a quarter, or by 0.04 × 10²¹ V/m² where it is small.", "Where the asymmetry is near 1, Vzz's sign and axis say little.", "The remaining notes are on the crystal's structure and ground state.", "The magnetic order is undecided, since the lowest states are too close to rank with confidence. DFT often gives a metal weak moments that the real one lacks, so this one's may not be real."]}, "run_times": {"this_property": ["r²SCAN single point with electric field gradients, 2 runs (24 atoms, spin-polarised): 81 s (252 k-points) and 2.1 min (528 k-points) on 16 vCPUs (AMD EPYC).", "r²SCAN single point (24 atoms, 240 k-points, spin-polarised): 1.9 min on 16 vCPUs (AMD EPYC).", "Together these used 86 vCPU-minutes."]}}